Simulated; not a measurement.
{"formula": "Cu3Sn", "space_group": "Pmmn", "property": "dilute substitutional solute", "of": {"solute": "Ta"}, "method": {"name": "r²SCAN supercell, relaxed in a fixed cell and corrected for its strain", "program": "dft", "known_error": "In pure non-magnetic metals, plain r²SCAN missed 22 measured heats of solution by 0.13 eV on average and up to 0.5, 32 changes of volume by 0.6 Å³ and up to 3.8, with transition metals' the worst, and 18 bindings with a vacancy by 0.07 eV and up to 0.2, and all three heats at saturation were 0.3 to 0.7 eV too high; no compound was checked."}, "notes": ["One atom of Ta took the place of one of Sn or Cu in a supercell of 64 atoms that repeats every 10.2 Å, and the atoms were relaxed in the fixed cell. Each of three unlike sites was calculated.", "An element's sites are numbered in the order in which the structure lists them.", "The values leave out spin–orbit coupling.", "The remaining notes are on the crystal's structure and ground state.", "r²SCAN puts grey tin, the reference for Sn, about 0.1 eV per atom too far below white tin, the metal (against the real difference in Mehl et al., arXiv:2010.07168). So a metal's formation energy can be about 0.1 eV too high for each Sn atom, as our fit to measured intermetallics also finds, with a wide scatter. That changes its energy above the hull only where elemental Sn is a competing phase."], "caution": "The crystal's structure or ground state is in some doubt; see the notes after the results.", "values": {"replaces": "Sn", "heat_of_solution_from_its_element_eV": 1.07, "chemical_potential_of_the_replaced_atom_for_that_heat_from_its_element_eV": 0.0, "heat_of_solution_at_saturation_eV": 1.18, "change_of_volume_Å3_per_solute_atom": -3.4}, "structure": {"origin_choice": 2, "cell": {"a": 4.288, "b": 5.46, "c": 4.792}, "sites": [["Cu", "2a", 0.25, 0.25, 0.201], ["Cu", "4e", 0.25, 0.503, 0.6553], ["Sn", "2b", 0.25, 0.75, 0.1578]], "relaxed_in": "r²SCAN", "starting_structure": "a calculated one from the Materials Project"}, "ground_state": {"method": "r²SCAN", "program": "dft", "energy_above_hull_meV_per_atom": 32, "magnetic_order": "none"}, "notes_on_the_results": {"notes": ["Its heat of solution on Sn is 1.07 eV, counted from bcc Ta (space group Im-3m). By these energies the host lies above a mixture of other phases, and so can't grow in equilibrium. The conditions that those would set stand in for its growth, with a chemical potential, counted from the element at 0 K, of 0.00 eV for Sn. The heat would be 1.19 eV on Cu2 and 1.34 eV on Cu1. At saturation the heat on Sn is 1.18 eV, with chemical potentials, counted from the elements at 0 K, of −0.11 eV for Ta and 0.00 eV for Sn, in equilibrium with elemental Sn and solid Ta₁₃Sn₃ from our own calculations. That heat depends on how stable solid Ta₁₃Sn₃ really is, for which only a predicted structure was used. The higher the heat at saturation, the less dissolves. The host lies 32 meV per atom above its competing phases of other formulas, and is taken as level with them for the chemical potentials, which is a convention: setting them by the host and some of those phases could move a heat by many times that much.", "With the Ta on Sn, relaxing moves the nearest atoms: 12 Cu by 0.04 Å inwards on average. The Ta ends 0.06 Å off the site, and as nearest neighbours has 12 Cu at 2.68 to 2.71 Å. By the cell's stress and the host's bulk modulus, each atom of Ta would shrink the crystal by 3.4 Å³, or 24% of a mean atom's volume. The Ta has next to no moment.", "On Cu2 the Ta would change the volume by +8.8 Å³, and has 8 Cu at 2.66 to 2.90 Å and 4 Sn at 2.81 to 2.84 Å. On Cu1 it would change the volume by +9.0 Å³, and has 8 Cu at 2.69 to 2.91 Å and 4 Sn at 2.82 Å.", "No site between the atoms was calculated. Each cell was relaxed again after the Ta had been pushed 0.3 Å off its place, so that no symmetry could hold it. That gained no more than 0.02 eV. A lower form may still have been missed. Zero-point motion and the entropy of vibrations are left out.", "The remaining notes are on the crystal's structure and ground state.", "Another structure of this formula, one from the Materials Project in space group P6_3/mmc, lies 5 meV per atom below the crystal."]}, "run_times": {"this_property": ["Choice of a supercell: 2 s on 16 vCPUs (Intel Xeon).", "r²SCAN single point (8 atoms, 1,512 k-points): 27 s on 4 vCPUs (Intel Xeon 6975P-C).", "r²SCAN single point, 8 runs: from 12 s (8 atoms, 1,512 k-points) to 4.5 min (64 atoms, 189 k-points) on 16 vCPUs (AMD EPYC), summing to 17 min.", "r²SCAN relaxation in a fixed cell, 9 runs (64 atoms, 3×3×3 k-mesh): from 57 s (4 steps) to 2.8 min (5 steps) on 16 vCPUs (AMD EPYC), summing to 16 min.", "Together these used 8.8 vCPU-hours.", "Its runs, timed or not, include those on the perfect crystal, but not any shared ones behind its elements' energies and its competing phases."]}}